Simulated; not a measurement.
{"formula": "Sr2Pt4GeSb3", "space_group": "P-4m2", "property": "orbital make-up of the electronic states", "method": {"name": "r²SCAN, with Löwdin's projections of the states", "program": "our DFT code", "known_error": "In our tests on 61 crystals, our DFT code and VASP agreed within 0.05 eV on a centre and 1 point on a share nine times in ten, but another choice of orbitals often changes a share by 10 to 60% of itself, and typically moves a centre by 0.1 eV, or by 0.3 for an early metal's d and 0.7 for a metal's p."}, "notes": ["Our DFT code projects the states on free atoms' orbitals, made orthogonal by Löwdin's method, and our own script averages over energy, so counts and shares are approximate.", "A shell's centre is the mean energy of the middle 80% of its filled states, over all its element's atoms, and its marks are the means around their 10% and 90% points. Its count includes its share of the bonds, so a formally empty shell has one too.", "Energies are from the Fermi level, and states are counted down to −12 eV, or −17 for Ge 4s, Ge 4p, Sb 5s and Sb 5p. A shell may have gaps between its marks, so its centre is a mean and needn't be a level. Weight in a distant band can pull a mark far out, and the centre too.", "Densities of states are of both spins, and are converged to about 5%, except beside narrow peaks and in dips. Those at the Fermi level are averaged over about 0.1 eV, so beside a steep edge they take in its tail.", "The rest of the states lies in shells that aren't named, such as most elements' outer s, or in no orbital, as between the atoms. Most metals' empty p shells aren't projected on, so their neighbours' counts and shares take in part of that weight.", "The empty d shell of Sr is projected on for the shares, and not for the counts.", "The d shell of Sr is wide enough to take in part of the neighbours' states, so its weight at the Fermi level can be too high.", "These states are calculated without spin–orbit coupling, which would split Pt 5d and Sb 5p."], "structure": {"cell": {"a": 4.632, "c": 10.468}, "sites": [["Sr", "2g", 0, 0.5, 0.2506], ["Pt", "1a", 0, 0, 0], ["Pt", "1b", 0.5, 0.5, 0], ["Pt", "2g", 0, 0.5, 0.6171], ["Ge", "1c", 0.5, 0.5, 0.5], ["Sb", "1d", 0, 0, 0.5], ["Sb", "2g", 0, 0.5, 0.87]], "relaxed_in": "r²SCAN", "starting_structure": "a calculated one from the Alexandria database"}, "values": {"filled_shells": {"Pt 5d": {"electrons_per_atom": 9.2, "centre_eV": -3.61, "lower_mark_eV": -5.4, "upper_mark_eV": -1.7}, "Ge 4s": {"electrons_per_atom": 1.7, "centre_eV": -8.48, "lower_mark_eV": -10.7, "upper_mark_eV": -2.0}, "Ge 4p": {"electrons_per_atom": 2.9, "centre_eV": -3.42, "lower_mark_eV": -7.0, "upper_mark_eV": -0.6}, "Sb 5s": {"electrons_per_atom": 1.7, "centre_eV": -10.17, "lower_mark_eV": -11.5, "upper_mark_eV": -3.6}, "Sb 5p": {"electrons_per_atom": 3.6, "centre_eV": -3.96, "lower_mark_eV": -6.2, "upper_mark_eV": -0.7}}, "states_at_the_fermi_level_per_eV_per_atom": 0.47, "mean_states_per_eV_per_atom_in_ranges_from_the_fermi_level": {"−1.5 to 0 eV": 0.52, "−0.3 to 0 eV": 0.46, "0 to 0.3 eV": 0.47, "0 to 1.5 eV": 0.33}, "shares_at_the_fermi_level_percent": {"Pt 5d": 31, "Sb 5p": 31, "Sr 4d": 17, "Ge 4p": 6, "Sb 5s": 4, "Ge 4s": 3, "the rest": 9}, "states_at_the_fermi_level_per_eV_per_atom_of_its_element": {"Sr 4d": 0.4, "Pt 5d": 0.36, "Ge 4s": 0.13, "Ge 4p": 0.31, "Sb 5s": 0.059, "Sb 5p": 0.48}}, "ground_state": {"method": "r²SCAN", "program": "our DFT code", "energy_above_hull_meV_per_atom": 19, "magnetic_order": "none"}, "notes_on_the_results": {"notes": ["Within 1.5 eV of the Fermi level the density of states, per eV and atom and averaged over about 0.1 eV, is highest (0.69) at −1.10 eV. Within 1.5 eV of the Fermi level it is lowest (0.24) at +0.95 eV."]}, "run_times": {"this_property": ["Our DFT code, r²SCAN single point with density of states, 2 runs (10 atoms, 256 k-points, 1,372-point k-mesh for the density of states): 40 to 45 s each on 16 vCPUs (AMD EPYC).", "Of these, the runs added for the analysis of the shells (methods run: r²SCAN) used 11 vCPU-minutes.", "Of these, the runs added for the analysis of the Fermi level (methods run: r²SCAN) used 12 vCPU-minutes.", "A calculation may also rest on runs that weren't added for it."]}}